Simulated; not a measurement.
{"formula": "LiTlZnSe2", "space_group": "C2/m", "property": "spin–orbit splittings at the band edges", "method": {"name": "r²SCAN with spin–orbit coupling", "program": "dft", "known_error": "In our tests on 11 semiconductors with no atom heavier than tellurium, r²SCAN's split-off energies were typically 5% under the measured ones (in Carrier and Wei, arXiv:cond-mat/0403409), while its gaps are usually too narrow, and its spin splittings have had only one test against measurement (Sakano et al., arXiv:1205.3005)."}, "notes": ["The bands, and so the gap, were made self-consistent with spin–orbit coupling, with no atom moved.", "The crystal has an inversion, which with time reversal keeps every level twofold, so no band's spins are split.", "Coordinates of k are in the reciprocal axes of the conventional cell.", "The remaining notes are on the crystal's structure and ground state.", "The gap in r²SCAN is typically 20 to 30% too narrow, by our tests.", "With spin–orbit coupling a gap in r²SCAN is usually too narrow, so it needn't be nearer the real one than the gap without."], "structure": {"cell": {"a": 13.571, "b": 4.16, "c": 10.59, "beta": 126.17}, "sites": [["Li", "4i", 0.1434, 0, 0.4246], ["Tl", "4i", 0.3296, 0, 0.8732], ["Zn", "4i", 0.4534, 0, 0.3195], ["Se", "4i", 0.0751, 0, 0.828], ["Se", "4i", 0.3331, 0, 0.4259]], "relaxed_in": "r²SCAN", "starting_structure": "a calculated one from the Alexandria database"}, "values": {"r²SCAN_gap_without_the_coupling_eV": 1.85, "r²SCAN_gap_with_the_coupling_eV": 1.72, "valence_top_at": "zone-boundary point k = (1, 0, 0)", "conduction_bottom_at": "near k = (1, 0.42, −0.49)", "valence_spin_splitting_meV": 0, "valence_spin_splitting_coefficient_α_eV_Å": 0, "conduction_spin_splitting_meV": 0, "conduction_spin_splitting_coefficient_α_eV_Å": 0}, "ground_state": {"method": "r²SCAN", "program": "dft", "energy_above_hull_meV_per_atom": 24, "magnetic_order": "none"}, "notes_on_the_results": {"notes": ["Without the coupling, neither edge is a threefold level that lies clear of the other bands, so no split-off energy is given."]}, "run_times": {"this_property": ["r²SCAN+SOC single point with band energies (10 atoms, 48 k-points, with a search for the band edges over many further k-points): 17 s on 16 vCPUs (Intel Xeon)."]}}